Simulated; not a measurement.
{"formula": "Dy2B4O9", "space_group": "P-1", "property": "dielectric response", "method": {"name": "r²SCAN perturbation theory, at 0 K", "program": "our DFT code", "known_error": "In our tests against measurements, in r²SCAN, electronic permittivities of main-group and closed-shell compounds were typically 4% too high (65 crystals), and static ones under 20 were 4% off (85, mostly measured at room temperature); in oxides with 4f in the core, three electronic ones were within 7% and four static ones under 30 were 1 to 22% off."}, "notes": ["The indices and the reflectance, at normal incidence, hold well below the gap and above the vibrations, and the polarisability is by Clausius and Mossotti's relation. A single permittivity is a mean over directions, and the single index and the reflectance follow from the mean electronic permittivity. The principal indices are listed lowest first, and the birefringence is their spread.", "Tensors have x along a and y in the plane of a and b, and a Born tensor is that of the atom at its site's listed position, with a row for each direction of the field. An element's sites are numbered in the structure's order.", "The listed frequencies are harmonic, at Γ and transverse, with each degenerate set given once. Stability away from Γ wasn't calculated.", "The remaining notes are on the crystal's structure and ground state.", "The measured crystal that matches it was made under high pressure, and may be only metastable at normal pressure.", "Dy is calculated as trivalent, with its 4f electrons held in the core, so their moment and levels are left out. Its PAW file is pslibrary's, regenerated with an added f projector that was set by agreement with VASP.", "The gap in r²SCAN is usually too narrow, but the 4f levels that are left out, above all Pr's and Tb's, can really lie inside a wide gap, and make the real one narrower still."], "structure": {"cell": {"a": 6.132, "b": 6.394, "c": 7.46, "alpha": 102.54, "beta": 97.26, "gamma": 102.51}, "sites": [["Dy", "2i", 0.0489, 0.0912, 0.2862], ["Dy", "2i", 0.387, 0.6764, 0.3586], ["B", "2i", 0.1251, 0.3562, 0.6506], ["B", "2i", 0.1611, 0.6819, 0.9264], ["B", "2i", 0.2318, 0.334, 0.9808], ["B", "2i", 0.4957, 0.1464, 0.1909], ["O", "2i", 0.0046, 0.79, 0.0205], ["O", "2i", 0.0373, 0.5368, 0.7479], ["O", "2i", 0.0805, 0.8183, 0.4458], ["O", "2i", 0.2635, 0.2628, 0.7887], ["O", "2i", 0.275, 0.5722, 0.0402], ["O", "2i", 0.2798, 0.4066, 0.5235], ["O", "2i", 0.3114, 0.8688, 0.8782], ["O", "2i", 0.3623, 0.2838, 0.1439], ["O", "2i", 0.4315, 0.045, 0.3254]], "relaxed_in": "r²SCAN", "starting_structure": "a measured one from the Crystallography Open Database"}, "values": {"static_permittivity": 11.1, "electronic_permittivity": 3.4, "ionic_permittivity": 7.65, "refractive_index": 1.85, "principal_refractive_indices": [1.823, 1.852, 1.861], "birefringence": 0.038, "reflectance_below_the_gap": 0.088, "electronic_polarisability_Å3_per_formula_unit": 14.6, "static_permittivity_tensor": [[11.4, 0.9, 0.7], [0.9, 11.8, -0.2], [0.7, -0.2, 10.0]], "electronic_permittivity_tensor": [[3.42, -0.02, -0.03], [-0.02, 3.37, -0.06], [-0.03, -0.06, 3.42]], "born_charges_e": [{"site": "Dy1", "mean": 3.8, "tensor": [[3.52, 0, -0.01], [0.01, 3.92, -0.02], [-0.07, 0.01, 3.97]]}, {"site": "Dy2", "mean": 3.89, "tensor": [[4.18, -0.09, 0.13], [-0.09, 3.77, -0.08], [0.14, -0.12, 3.73]]}, {"site": "B1", "mean": 2.4, "tensor": [[2.45, 0.09, -0.3], [0.03, 2.26, 0.09], [-0.18, 0.02, 2.49]]}, {"site": "B2", "mean": 2.48, "tensor": [[2.44, 0.04, -0.16], [-0.17, 2.58, -0.1], [-0.04, -0.2, 2.43]]}, {"site": "B3", "mean": 2.53, "tensor": [[2.21, 0, 0.15], [0.07, 2.49, -0.19], [0.07, -0.09, 2.88]]}, {"site": "B4", "mean": 2.38, "tensor": [[2.97, -0.32, -0.56], [-0.11, 2.12, -0.73], [-0.41, -0.7, 2.06]]}, {"site": "O1", "mean": -1.93, "tensor": [[-2.2, -0.06, 0.42], [0, -1.66, -0.12], [0.36, -0.16, -1.94]]}, {"site": "O2", "mean": -1.89, "tensor": [[-1.72, 0.28, 0], [0.36, -1.97, -0.63], [0.02, -0.53, -1.99]]}, {"site": "O3", "mean": -2.09, "tensor": [[-2.2, -0.07, 0.24], [-0.1, -2.0, -0.05], [0.17, -0.09, -2.07]]}, {"site": "O4", "mean": -1.9, "tensor": [[-1.74, -0.06, 0.14], [-0.03, -1.59, 0.27], [0.02, 0.26, -2.38]]}, {"site": "O5", "mean": -1.84, "tensor": [[-1.32, 0.29, -0.31], [0.37, -2.16, 0.14], [-0.31, 0.13, -2.03]]}, {"site": "O6", "mean": -2.09, "tensor": [[-2.21, -0.34, 0.13], [-0.36, -2.0, 0.26], [0.2, 0.31, -2.06]]}, {"site": "O7", "mean": -1.88, "tensor": [[-2.59, -0.32, 0.43], [-0.41, -1.62, 0.19], [0.26, 0.18, -1.42]]}, {"site": "O8", "mean": -1.9, "tensor": [[-2.0, 0.66, -0.36], [0.52, -1.96, 0.49], [-0.33, 0.51, -1.73]]}, {"site": "O9", "mean": -1.96, "tensor": [[-1.79, -0.11, 0.08], [-0.09, -2.17, 0.47], [0.11, 0.45, -1.92]]}], "infrared_active_frequencies_cm-1": [121, 126, 133, 161, 173, 195, 214, 241, 261, 289, 319, 334, 384, 385, 424, 437, 471, 494, 550, 554, 588, 596, 606, 649, 665, 692, 707, 736, 748, 802, 849, 864, 929, 950, 973, 1014, 1044, 1083, 1135, 1181, 1271, 1374], "permittivity_that_each_adds": [0.65, 0.38, 0.17, 1.02, 1.26, 0.92, 0.26, 0.43, 0.3, 0.19, 0.13, 0.01, 0.01, 0.1, 0.01, 0.02, 0.02, 0.08, 0.02, 0.02, 0.01, 0.03, 0.02, 0.07, 0.06, 0.07, 0.05, 0.02, 0.16, 0.08, 0.15, 0.06, 0.07, 0.17, 0.13, 0.04, 0.11, 0.07, 0.07, 0.1, 0.03, 0.07], "other_optical_frequencies_cm-1": [100, 107, 117, 127, 146, 159, 169, 210, 239, 253, 261, 294, 319, 336, 343, 368, 393, 412, 433, 455, 510, 526, 530, 572, 609, 622, 634, 637, 699, 729, 732, 818, 823, 844, 903, 926, 961, 978, 1003, 1069, 1088, 1110, 1166, 1278, 1387], "highest_polar_longitudinal_frequency_cm-1": 1439}, "ground_state": {"method": "r²SCAN", "program": "our DFT code", "energy_above_hull_meV_per_atom": 17, "magnetic_order_without_4f_moments": "none"}, "notes_on_the_results": {"notes": ["Of the 7.65 that the ions add to the mean permittivity, 1.26 comes from the vibration at 173 cm⁻¹ (kinetic energy 52% O, 35% Dy and 13% B), 1.02 from that at 161 cm⁻¹ (53% Dy and 37% O) and 0.92 from that at 195 cm⁻¹ (62% O, 25% Dy and 13% B). The lowest vibration that adds 0.1 or more is at 121 cm⁻¹ (77% Dy and 20% O), and adds 0.65. The polar vibrations' mean frequency, weighted by what each adds and taken over inverse squares, is 191 cm⁻¹.", "The lowest optical vibration's kinetic energy is 97% Dy, and the highest one's 73% B and 27% O.", "The structure's symmetry forbids piezoelectricity."]}, "run_times": {"this_property": ["Our DFT code, r²SCAN DFPT Γ-point phonons, permittivity and Born charges with their ground state (30 atoms, 36 k-points): 24 min on 16 vCPUs (AMD EPYC)."]}}